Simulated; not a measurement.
{"material": "amorphous Ti₈₃Ta₁₇ oxide", "nominal_atomic_percent": {"O": 67.59, "Ta": 5.51, "Ti": 26.9}, "how_its_cells_were_made": "The learned potential PET-MAD-S 1.6 cooled 6 melts of about 101 atoms (starting temperature 2700 to 3300 K) at 59 to 73 K/ps, with its pressure corrected to DFT's, to 45% of their starting temperature, and then to 300 K in a few ps. VASP, in r²SCAN+rVV10 without spin, then relaxed each glass's atoms and volume at 0 K. Springs kept the hot anions from pairing. So fast a quench leaves more disorder than a real glass has, and the composition may really crystallise or unmix.", "cell": "Number 4 of 5. One cell's values scatter about the glass's.", "atoms_in_the_cell": {"O": 69, "Ta": 6, "Ti": 27}, "structure": {"method": "A learned potential's quench, last relaxed in r²SCAN+rVV10 by our DFT code.", "cubic_cell_side_angstrom": 10.595, "positions_angstrom": {"O": [[4.9, 4.79, 2.96], [7.42, 4.97, 2.15], [6.21, 0.76, 6.09], [0.93, 8.32, 6.81], [4.47, 1.67, 4.1], [0.21, 6.58, 3.52], [0.62, 2.77, 7.38], [1.97, 8.83, 10.36], [7.98, 9.45, 7.28], [2.57, 3.8, 3.74], [6.73, 6.89, 4.17], [6.07, 7.08, 1.28], [4.47, 10.28, 0.72], [2.67, 7.09, 4.8], [8.32, 4.63, 8.28], [2.23, 5.72, 2.18], [0.94, 5.0, 5.64], [5.89, 8.92, 6.01], [0.14, 4.89, 8.54], [8.15, 6.21, 0.06], [1.88, 3.32, 0.92], [3.45, 9.35, 5.51], [10.54, 9.98, 9.09], [0.02, 6.68, 0.24], [4.07, 2.39, 1.4], [10.07, 2.72, 9.98], [8.76, 4.81, 4.21], [6.86, 9.29, 1.69], [3.01, 9.53, 7.89], [4.67, 1.99, 9.37], [10.43, 2.32, 3.49], [7.2, 6.88, 7.03], [2.63, 0.16, 2.79], [0.55, 0.92, 1.41], [9.51, 7.5, 8.41], [3.25, 7.99, 2.1], [8.83, 7.49, 2.34], [3.82, 1.41, 6.68], [4.39, 8.08, 10.16], [6.32, 0.94, 2.56], [5.37, 10.03, 8.37], [4.56, 7.52, 7.69], [4.66, 4.79, 8.07], [10.15, 4.44, 1.72], [2.29, 0.7, 10.06], [7.21, 8.54, 9.69], [4.77, 9.54, 3.19], [2.7, 3.45, 8.83], [6.99, 3.12, 4.14], [2.51, 6.21, 7.68], [6.85, 3.59, 10.31], [6.93, 0.75, 10.51], [1.63, 1.31, 4.9], [6.09, 4.9, 5.79], [2.44, 6.31, 10.19], [3.15, 3.72, 6.33], [6.13, 6.21, 9.23], [9.6, 10.33, 3.13], [4.51, 5.05, 0.24], [6.17, 3.02, 7.62], [8.65, 2.02, 1.61], [1.12, 9.33, 4.14], [9.06, 8.33, 5.05], [0.61, 8.72, 1.7], [8.23, 1.66, 8.32], [8.21, 1.05, 4.69], [9.09, 9.7, 0.63], [8.98, 2.84, 6.26], [9.94, 0.15, 6.55]], "Ta": [[1.57, 4.45, 7.33], [6.57, 5.04, 7.62], [3.99, 6.32, 9.16], [6.41, 5.32, 0.5], [6.45, 5.03, 3.92], [10.08, 8.55, 3.48]], "Ti": [[9.64, 3.1, 8.22], [3.02, 9.03, 3.67], [2.65, 7.99, 6.72], [7.31, 7.94, 5.55], [4.97, 8.57, 1.48], [10.02, 9.17, 7.58], [8.26, 0.69, 6.64], [1.74, 5.71, 4.13], [6.63, 2.09, 9.36], [2.94, 2.34, 10.34], [8.96, 2.87, 4.52], [4.38, 0.77, 2.26], [6.33, 8.4, 8.18], [3.43, 9.73, 9.66], [4.67, 10.28, 6.67], [9.6, 6.11, 9.42], [7.92, 8.17, 0.72], [9.25, 5.62, 2.63], [0.73, 0.64, 3.35], [10.3, 2.66, 1.17], [3.21, 4.17, 2.05], [7.84, 0.4, 1.39], [1.62, 7.19, 0.94], [4.28, 2.92, 7.76], [6.4, 1.41, 4.34], [0.49, 9.99, 0.25], [3.02, 2.32, 5.06]]}}, "density": {"method": "The volume that VASP's r²SCAN+rVV10 gave after the learned potential's quench.", "known_error": "It was 4% from the measured density (root mean square) in 45 oxide glasses and dense films.", "g_per_cm3": 4.86}, "thermal_conductivity": {"method": "Calculated by the harmonic theory of Allen and Feldman, in r²SCAN+rVV10 without spin, by our plane-wave PAW DFT code. That relaxed the cell's atoms again at its volume, to 0.003 eV/Å, and found its force constants by perturbation theory, at 500 eV and Γ. They were interpolated to 4×4×4 wavevectors, with the long-ranged forces of the Born charges. A mode's diffusivity sums its couplings to the others by the heat flux, and we gave that sum's delta function a Gaussian's standard deviation of 1.2 meV, which is four spacings of the lower half of the modes. The modes have Bose–Einstein statistics, and the structure is frozen at every temperature. Anharmonicity, the long free paths of sound waves, any electrons' heat and a film's interfaces are left out.", "known_error": "It usually reads low, and it failed its check on films. For about 55 bulk oxide glasses at room temperature, it gave a median 0.8 of the measured value, and 0.65 to 1.1 for eight in ten. About a quarter of those were measured as diffusivities, which we multiplied by our own heat capacities. For 19 oxide and nitride films the median was 0.8 too, but that range was 0.5 to 1.6, and it predicted the changes between one laboratory's films no better than assuming none. In–Zn and In–Ga–Zn oxides read 0.45 to 0.75, and no oxide of Hf or Zr could be checked. Other temperatures are nearly unchecked, and the cold values can be much lower still, as Si₃N₄'s was at 100 K.", "cautions": ["Some of these results are doubtful; see the notes after them."], "at_300_k_w_per_m_k": 1.05, "along_x_y_and_z_at_300_k_w_per_m_k": [1.05, 1.03, 1.07], "by_temperature_w_per_m_k": {"100 K": 0.459, "150 K": 0.679, "200 K": 0.843, "250 K": 0.962, "300 K": 1.05, "400 K": 1.16, "500 K": 1.23, "600 K": 1.27}, "notes_on_the_results": {"cautions": ["In this cell, some interpolated modes away from Γ are imaginary, and are left out."]}}, "dielectric_response": {"method": "Perturbation theory in r²SCAN+rVV10 by our DFT code, on a shifted 2×2×2 mesh, with the ions' part from the harmonic modes at Γ. One soft mode can dominate that part in a cell.", "known_error": "These weren't themselves checked against measurements. In 356 oxide cells both constants were a median 2% above those of a method in VASP, whose static constant erred by about 25% against measured oxides. That one was 1.6 to 1.8 times too high for five of nine films with much La or Zr, and only 0.4 to 0.6 of the four highest measured constants, those of Nb₂O₅, SrTa₂O₆, LaLuO₃ and a bismuth borate.", "electronic_dielectric_constant": 5.42, "static_dielectric_constant": 29.8, "mean_born_charges_e": {"O": -2.66, "Ta": 6.8, "Ti": 5.28}}, "notes_on_the_results": {"remarks": ["One melt gave no relaxation. The relaxation stalled."]}, "run_times": ["r²SCAN+rVV10 relaxation, perturbation theory with a field and Allen–Feldman sums in our DFT code (102 atoms): 617 s on 16 vCPUs (AMD EPYC)."]}